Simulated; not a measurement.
{"film": "amorphous In–Ga–Zn oxide (In:Ga:Zn = 2:1:3)", "defect": "one H in an oxygen vacancy", "series": "Single H atoms in oxygen vacancies in amorphous In–Ga–Zn oxide (In:Ga:Zn = 2:1:3), from site to site", "method": "Plane-wave PAW DFT in our DFT code, at the one k-point (¼, ¼, ¼) and at the film's own fixed lattice. r²SCAN found the structures, with the middle of a smooth cutoff at 330 eV in the searches and then at 540 eV. HSE06, DD-PBE0 and HISS are single points at those structures, at 510 eV. DD-PBE0 has 1/ε∞ = 0.26 of exact exchange, by the film's calculated ε∞, and HISS is a double range-separated hybrid. An even number of electrons was relaxed without spin, and then tested for a lower magnetic state in r²SCAN, but in the hybrids only at saddles with a narrow gap. \"HSE06, relaxed\" is no single point, but has each structure converged again in HSE06. At each charge DFT relaxed starting structures about the site, and for a full shell that stayed there a learned potential proposed more. The lowest form at the site was taken, which needn't be the lowest in the cell. Where hops were searched, it then settled, step by step, into any lower minimum that it reaches with its electrons kept, either over less than 0.2 eV or, if that minimum is no hop away, by a way no higher than its lowest hop. Values are for the settled form unless they say otherwise. Only forms with the H on metal were searched, and a hydroxyl beside trapped electrons may lie lower. Further electrons count as the defect's if a metal within 4.2 Å of the H has a good share of them, so their trap may be a new bond beside it. Some starts at −1 moved metals or an O by 1 to 3 Å to make room for one, and how fast such a form arises is unknown. The learned potential followed up only the first round of those starts, and only where that gave a new or lower form. A formation energy has the Fermi level at the conduction edge, counts O from ½O₂ and H from ½H₂ at rest, and has Kumagai and Oba's correction for a charge's images. A level (q/q′) is the Fermi level at which those charges tie. Levels are counted from the same method's conduction edge in the perfect cell, with its atoms at rest, so a negative one is in the gap and a positive one in the band. That edge is at Γ, from a 2×2×2 mesh. Electrons that spread over more than a quarter of the atoms are the band's, and give no value. Atoms' shares and charges, lengths and harmonic wavenumbers are r²SCAN's. A free energy adds the ideal gas and three modes for each atom that comes or goes, and no other change in the film's vibrations or edges. To see whether the glass itself had relaxed, each full shell's form was undone, with any missing O put back in the best of up to 25 holes. A form one hop away wasn't, and may include such a gain. It's the end of one of the lowest few hops, and others may end lower. In, Ga and Zn count as bonded to O within 2.65, 2.35 and 2.5 Å, and to H within 2.45, 2.2 and 2.25. A bond to O is broken or made if it passes that by 0.15 Å on both sides. Coordinates are in Å from the O, the vacant site, the H or the middle of two H.", "film's_making": "The film is modelled by 7 cubic, periodic and stoichiometric cells of 162 atoms, with no surface and no hydrogen of their own. A learned potential cooled each from a melt, at 10 K/ps from 1,900 to 700 K, at no pressure. 3 more of this film's cells were dropped for beginning to crystallise. r²SCAN relaxed the cells to zero pressure, though a cube keeps a shear stress of about 1 GPa, and aged them: it put a vacancy (neutral, and +2) or a proton at each O, or a hydride beside each metal atom, relaxed, undid that and relaxed again, and kept any form that was over 0.04 eV lower with no O–O or metal–metal bond. A wider search can still find lower ones. A sputtered or ALD film isn't made so, and its structure may differ.", "known_errors": "At 34 sites r²SCAN's search was repeated with twice the effort and another seed. Of their 60 forms, 49 kept their energy within 0.05 eV. Seven came out lower, by up to 0.4 eV (about 30% of r²SCAN's gap), and four higher, by up to 0.75. Forms in five compositions were relaxed again in cells eight times as large, in r²SCAN at the lower cutoff and with no new search. Some bare vacancies then gave their electrons to the band, and fell by 0.4 to 1.5 eV (30% of r²SCAN's gap or more), so the small cell can hold forms that a film wouldn't. They were all three neutral ones whose filled level lay within 0.3 eV of the conduction edge, three of 13 from there to 0.7, and seven of nine at +1 within 0.6, but none of 13 deeper forms. With electrons kept at the defect, 39 levels moved by 0.05 eV (root mean square; 4% of that gap), and 81 formation energies by 0.06, but 20 others, in which more than five atoms move over 0.5 Å, by 0.18 (15%). At the same structures, 16 r²SCAN levels differed in VASP by 0.04 eV, and 40 formation energies by 0.07 (root mean squares; 3 and 5% of the gap). From each method's conduction edge, 29 levels lay on average 0.57 eV higher in r²SCAN than in the RPA with G₀W₀'s edge, and 0.40 higher in HSE06 (19 and 14% of G₀W₀'s gap). DD-PBE0's and HISS's differed from the RPA's by 2 and 5% of it (root mean squares), though their gaps are 17% wider. Those tests were made before starts that rearrange the film were added at −1. With about twice the starts, that form's energy then stayed within 0.05 eV at 11 of 16 sites, fell at two, by up to 0.7 eV (about half of r²SCAN's gap), and rose at three, by up to 0.5. In cells eight times as large, 20 forms with two electrons trapped beside one H were relaxed again too. Five of the nine whose filled level lay over r²SCAN's conduction edge or within 0.3 eV of it gave them to the band, but none of 11 deeper ones. With their electrons kept, their levels moved by 0.05 eV (root mean square; 3% of r²SCAN's gap). ", "lab_check": "We found no measured thermodynamic level or formation energy of this defect in an amorphous film, so those and their trends with composition are unchecked. In crystalline ZnO, r²SCAN makes H on an O site a shallow donor, as is observed. Five of hydrogen's harmonic wavenumbers in crystalline ZnO and In₂O₃ were 5.3% from measured ones in r²SCAN (root mean square, with the stretches' anharmonicity taken out), which just misses our bar of 5%. This defect's two were 8% low and 5% high. HSE06's gap of amorphous InGaZnO₄ is 21% under measured ones, and DD-PBE0's and HISS's are 8 to 9% over.", "cell": {"atoms": "In24 Ga12 Zn36 O90", "side_Å": 12.71, "film's_density_g/cm³": 6.06}, "site": "cell 5, site 88 (InZn2), an O that was chosen at random, apart from its cell's others", "that_O_in_the_perfect_film": {"its_metals_(and_how_many_O_each_has)": "Zn at 1.88 Å (4 O), Zn at 1.92 Å (4 O), In at 2.04 Å (5 O)", "Bader_charge_e": -1.28, "electron's_potential_energy_over_the_mean_at_O_eV": 0.29, "atoms_within_3.5_Å_xyz": "O 0.00 0.00 0.00; Zn 1.33 0.30 -1.28; Zn -1.88 -0.01 -0.39; In 0.78 -0.01 1.89; O -2.45 -1.70 0.52; O 0.50 1.30 -2.79; O -2.35 1.94 -0.70; O 2.51 1.19 1.46; O 2.25 -1.48 -1.61; O -0.64 -0.97 3.00; O -2.36 -0.14 -2.34; Zn 0.78 -2.70 -1.83; O 0.52 -3.32 0.09; Zn 2.83 -1.89 0.10; Zn -1.38 1.81 -2.54"}, "cell's_gap_eV": {"r²SCAN": 1.19, "HSE06": 2.26, "DD-PBE0": 3.05, "HISS": 3.2, "HSE06, relaxed": 2.31}, "calculated_static_permittivity_in_the_correction": 14.4, "charges": [{"charge": "+1", "starting_structures": "26", "hydrogen_is": "H on metal", "hydrogen": [{"nearest_O_Å": 2.939, "its_metals": "Zn at 1.67 Å (3 O), In at 1.91 Å (4 O)", "Bader_charge_e": -0.43}], "from_the_chosen_site_Å": 0.27, "film's_change": {"furthest_move": "Zn by 0.72 Å", "move_over_0.5_Å": "1 Zn", "bonds_made": "1 Zn–O"}, "atoms_within_3.5_Å_xyz": "H 0.00 0.00 0.00; Zn 1.09 0.21 -1.25; In 0.60 -0.03 1.81; Zn -2.85 -0.04 -0.43; O 2.32 1.15 1.38; O 0.22 1.16 -2.70; O 1.96 -1.53 -1.62; O -0.85 -0.97 2.87; O -2.72 -1.75 0.48; Zn 2.66 -1.96 0.03; O -2.65 1.90 -0.74; O 0.25 -3.35 0.04; O 2.35 -1.42 1.97; Zn 0.52 -2.78 -1.88", "H's_wavenumbers_cm⁻¹": [1444, 988, 512], "formation_energy_eV": {"r²SCAN": 2.92, "HSE06": 2.96, "DD-PBE0": 3.31, "HISS": 3.55, "HSE06, relaxed": 3.0}, "of_which_the_images'_correction_in_r²SCAN_eV": 0.11, "a_lower_form_one_hop_away": {"hop": "from H on metal to a hydroxyl", "barrier_in_r²SCAN_eV": 1.37, "formation_energy_eV": {"r²SCAN": 2.48, "HSE06": 2.4, "DD-PBE0": 2.76, "HISS": 3.06, "HSE06, relaxed": 2.44}}, "to_add_for_a_free_energy_eV": {"for its O, against 0.2 bar of O₂": {"100 °C": -0.38}, "for its H, against 0.05 bar of H₂": {"100 °C": 0.3, "250 °C": 0.41}, "note": "Those two gases can't be in equilibrium together. In H₂, water sets a far lower potential for O, which wasn't calculated."}}, {"charge": "0", "starting_structures": "5, of which 4 gave electrons to the conduction band and 1 trapped their charge elsewhere in the film", "no_form": "r²SCAN found none here, and the hybrids weren't tried."}, {"charge": "−1", "starting_structures": "62, of which 32 gave electrons to the conduction band, 3 trapped their charge elsewhere in the film and 3 went to another place or bonding", "hydrogen_is": "H on metal", "hydrogen": [{"nearest_O_Å": 2.509, "its_metals": "Zn at 1.74 Å (2 O), Zn at 1.79 Å (3 O), Zn at 2.09 Å (4 O), Zn at 2.17 Å (4 O)", "Bader_charge_e": -0.48}], "trapped_electrons": {"of_the_highest_filled_level": "In with 4 O has 18% (and gains 0.71 e), Zn with 2 O has 15% (and gains 0.51 e)", "closest_of_those_metals": "In–Zn at 2.57 Å, against 3.24 in the perfect film"}, "from_the_chosen_site_Å": 1.6, "film's_change": {"furthest_move": "Zn by 0.75 Å", "move_over_0.5_Å": "1 Zn and 1 O", "bonds_broken": "1 Zn–O", "bonds_made": "1 Zn–O"}, "atoms_within_3.5_Å_xyz": "H 0.00 0.00 0.00; Zn 1.28 1.17 0.16; Zn -1.40 0.94 0.59; Zn -1.22 -0.86 -1.46; Zn 1.37 -1.53 -0.70; O -1.87 0.96 -1.37; O -1.89 -0.66 1.64; O 0.51 -0.92 -2.38; O 1.07 -2.25 1.19; O 2.73 -0.14 -0.41; O -0.98 -2.54 -0.54; Ga -0.79 -2.24 1.56; O 1.07 2.23 -1.45; Zn 1.26 0.85 -2.85; In 1.23 1.36 2.73; Zn -0.83 2.86 -1.50; O -1.71 2.93 0.42", "H's_wavenumbers_cm⁻¹": [1286, 1003, 796], "trapped_electrons'_Kohn–Sham_level_eV": {"r²SCAN": 0.0, "HSE06": -0.64, "DD-PBE0": -1.37, "HISS": -1.17, "HSE06, relaxed": -0.72}, "formation_energy_eV": {"r²SCAN": 4.59, "HSE06": 4.23, "DD-PBE0": 3.91, "HISS": 4.28, "HSE06, relaxed": 4.19}, "of_which_the_images'_correction_in_r²SCAN_eV": 0.08, "to_add_for_a_free_energy_eV": {"for its O, against 0.2 bar of O₂": {"100 °C": -0.38}, "for its H, against 0.05 bar of H₂": {"100 °C": 0.31}, "note": "Those two gases can't be in equilibrium together. In H₂, water sets a far lower potential for O, which wasn't calculated."}}], "level_(+1/−1)_from_the_conduction_edge_eV": {"r²SCAN": 0.84, "HSE06": 0.64, "DD-PBE0": 0.3, "HISS": 0.36, "HSE06, relaxed": 0.6}, "that_level_with_the_lower_forms_one_hop_away_eV": {"r²SCAN": 1.05, "HSE06": 0.92, "DD-PBE0": 0.58, "HISS": 0.61, "HSE06, relaxed": 0.87}, "stable_charge_at_the_conduction_edge,_before_any_hop": {"r²SCAN": "+1", "HSE06": "+1", "DD-PBE0": "+1", "HISS": "+1", "HSE06, relaxed": "+1"}, "those_methods_agree_on_it": true, "formation_energy_of_this_site's_vacancy_with_no_H,_before_any_settling_elsewhere,_by_charge_eV": {"+2": {"r²SCAN": 3.21, "HSE06": 3.31, "DD-PBE0": 4.01, "HISS": 4.2, "HSE06, relaxed": 3.37}, "0": {"r²SCAN": 3.22, "HSE06": 3.08, "DD-PBE0": 3.11, "HISS": 3.5, "HSE06, relaxed": 3.09}}, "energy_of_filling_it_from_H₂,_for_each_H,_with_electrons_at_the_conduction_edge_eV": {"from charge 0 to +1": {"r²SCAN": -0.3, "HSE06": -0.13, "DD-PBE0": 0.2, "HISS": 0.05, "HSE06, relaxed": -0.09}, "from charge +2 to +1": {"r²SCAN": -0.3, "HSE06": -0.35, "DD-PBE0": -0.7, "HISS": -0.65, "HSE06, relaxed": -0.37}}, "notes": ["At charge −1, in r²SCAN, the highest filled level lies over the conduction edge or within 0.3 eV of it, so in a larger cell the band may take its electrons."], "note_on_the_runs": "A run of rough relaxations has up to four, with the time of all and the steps of the longest.", "run_times": ["rough r²SCAN relaxations of a search, in our DFT code, 12 runs (162 atoms): 36 to 285 s each on 8 vCPUs (AMD EPYC).", "relaxations with a learned potential, and not DFT, 2 runs (162 atoms): 4 to 5 s each on one shared H100.", "rough r²SCAN relaxations of a search, in our DFT code, 21 runs (162 atoms): 114 to 1,603 s each on 4 vCPUs (AMD EPYC, Intel Xeon).", "r²SCAN relaxation and single point, in our DFT code, 3 runs (162 atoms): 155 to 1,463 s each on 8 vCPUs (AMD EPYC, Intel Xeon).", "single points in HSE06, DD-PBE0, HISS, with the search for lower states, in our DFT code, 2 runs (162 atoms): 40 to 54 s each on one H100.", "HSE06 relaxation and single point, in our DFT code, 2 runs (162 atoms): 24 s each on one H100.", "r²SCAN force constants by finite differences, in our DFT code, 3 runs (162 atoms): 188 to 340 s each on 8 vCPUs (AMD EPYC, Intel Xeon).", "the molecule O₂ in each method, in our DFT code (2 atoms): 46 s on one H200.", "the molecule H₂ in each method, in our DFT code (2 atoms): 46 s on one H200.", "single points in HSE06, DD-PBE0, HISS, with the search for lower states, in our DFT code (162 atoms): 1,589 s on 16 vCPUs (Intel Xeon).", "HSE06 relaxation and single point, in our DFT code (162 atoms): 527 s on 16 vCPUs (Intel Xeon).", "single points in r²SCAN, HSE06, DD-PBE0, HISS, with the search for lower states, in our DFT code (162 atoms): 7,338 s on 32 vCPUs (Intel Xeon).", "single points in HSE06, with the search for lower states, in our DFT code (162 atoms): 39 s on one H100."]}